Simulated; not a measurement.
{"formula": "Ca3Ge(SO4)2(OH)6·3H2O", "space_group": "P6_3/mmc", "property": "electric field gradients and quadrupole couplings", "method": {"name": "r²SCAN", "program": "dft", "known_error": "In our tests on 74 crystals, 83 quadrupole couplings of various elements lay typically 10% from the measured ones, and within 25% four times in five, though small ones can be far off."}, "notes": ["The gradients are for atoms at rest. Vzz is the tensor's principal value of largest size. A coupling is the size of eQVzz/h, for the isotope's tabulated quadrupole moment Q (Stone, IAEA, INDC(NDS)-0833, 2021). A site's number counts its element's sites in the structure's order.", "Our tests had no ²H. Where water or a CH₃, NH₃ or NH₄ group turns, a measured coupling is an average, and can be far smaller.", "The remaining notes are on the crystal's structure and ground state.", "The gap in r²SCAN is typically 20 to 30% too narrow, by our tests."], "caution": "Some of these results are doubtful; see the notes after them.", "values": {"sites": {"Ca": {"Vzz_1e21_V_per_m2": -2.41, "asymmetry": 0.41, "isotope": "43Ca", "quadrupole_coupling_size_MHz": 2.37, "highest_NQR_line_MHz": 0.5}, "Ge": {"Vzz_1e21_V_per_m2": 0.29, "asymmetry": 0.0, "isotope": "73Ge", "quadrupole_coupling_size_MHz": 1.39, "highest_NQR_line_MHz": 0.231}, "H1": {"Vzz_1e21_V_per_m2": 3.75, "asymmetry": 0.08, "isotope": "2H", "quadrupole_coupling_size_MHz": 0.259, "highest_NQR_line_MHz": 0.199}, "H2": {"Vzz_1e21_V_per_m2": 3.63, "asymmetry": 0.09, "isotope": "2H", "quadrupole_coupling_size_MHz": 0.251, "highest_NQR_line_MHz": 0.194}, "S": {"Vzz_1e21_V_per_m2": 0.083, "asymmetry": 0.0, "isotope": "33S", "quadrupole_coupling_size_MHz": 0.138, "highest_NQR_line_MHz": 0.069}, "O1": {"Vzz_1e21_V_per_m2": 12.8, "asymmetry": 0.0, "Vzz_axis": "along c (towards a neighbouring S)", "isotope": "17O", "quadrupole_coupling_size_MHz": 7.9, "highest_NQR_line_MHz": 2.37}, "O2": {"Vzz_1e21_V_per_m2": -12.3, "asymmetry": 0.87, "Vzz_axis": "at right angles to c", "isotope": "17O", "quadrupole_coupling_size_MHz": 7.64, "highest_NQR_line_MHz": 2.07}, "O3": {"Vzz_1e21_V_per_m2": -10.3, "asymmetry": 0.97, "isotope": "17O", "quadrupole_coupling_size_MHz": 6.39, "highest_NQR_line_MHz": 1.7}, "O4": {"Vzz_1e21_V_per_m2": 13.3, "asymmetry": 0.16, "Vzz_axis": "towards a neighbouring S", "isotope": "17O", "quadrupole_coupling_size_MHz": 8.23, "highest_NQR_line_MHz": 2.46}}}, "structure": {"cell": {"a": 8.486, "c": 10.824}, "sites": [["Ca", "6h", 0.1517, 0.3034, 0.25], ["Ge", "2a", 0, 0, 0], ["H", "12k", 0.156, 0.312, 0.5598], ["H", "12k", 0.4492, 0.8984, 0.6809], ["S", "4f", "1/3", "2/3", 0.0254], ["O", "4f", "1/3", "2/3", 0.6118], ["O", "6h", 0.508, 0.016, 0.25], ["O", "12k", 0.101, 0.202, 0.6099], ["O", "12k", 0.2382, 0.4764, 0.0685]], "relaxed_in": "r²SCAN", "starting_structure": "a measured one from the Crystallography Open Database"}, "ground_state": {"method": "r²SCAN", "program": "dft", "energy_above_hull_meV_per_atom": 0, "magnetic_order": "none"}, "notes_on_the_results": {"notes": ["By Löwdin's projections, O1's p orbital along the axis of Vzz holds 1.45 electrons, and the two across it 1.78 each on average; O2's p orbital along the axis of Vzz holds 1.90 electrons, and the two across it 1.57 each on average; O4's p orbital along the axis of Vzz holds 1.45 electrons, and the two across it 1.79 each on average. These counts move charge from anions to cations, so they compare only between sites with like neighbours, and to about 0.03 electron. In our tests such counts followed large changes of a gradient, but not always those of about 10%.", "Where the asymmetry is near 1, Vzz's sign and axis say little."]}, "run_times": {"this_property": ["r²SCAN single point with electric field gradients (70 atoms, 100 k-points): 14 s on 16 vCPUs (AMD EPYC).", "r²SCAN single point (70 atoms, 100 k-points): 27 s on 16 vCPUs (AMD EPYC).", "Together these used 11 vCPU-minutes."]}}